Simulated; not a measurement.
{"formula": "Rb2NaRhBr6", "space_group": "P-3m1", "property": "relaxed structure and formation energy", "method": {"name": "r²SCAN+rVV10", "program": "dft"}, "notes": ["The hull is built from a list of measured and predicted phases of these elements, in the same method. Most of those were relaxed by a learned potential and then loosely by DFT, which in a few left the potential's cell as it was.", "In our tests the cohesive energies of 22 transition metals missed by 0.4 eV per atom on average, and a compound carries its elements' errors in proportion.", "The formation energy is relative to bcc Rb, bcc Na, fcc Rh and solid Br₂.", "Our list of phases has no other structure of this formula, so none was compared.", "In our tests on compounds of Rh, Ir, Pd, Pt or Au with oxygen or a halogen, the gap in r²SCAN+rVV10 was typically 30 to 50% narrower than HSE06's, which may itself be too wide."], "values": {"formation_energy_eV_per_atom": -1.387, "energy_above_hull_meV_per_atom": 14, "cohesive_energy_eV_per_atom": 3.14, "band_gap_eV": 1.74, "gap_is_direct": false, "least_direct_gap_eV": 1.79, "density_g_per_cm3": 4.12, "volume_Å3_per_atom": 31.32, "magnetic_order": "none", "dimensions_of_bonding": 3, "is_polar": false, "nearest_neighbours_Å": {"Rh–Br": 2.51, "Na–Br": 2.84, "Rb–Br": 3.54}, "neighbours": {"Rb": "9 Br (3 at 3.54 and 6 at 3.66 Å)", "Na": "6 Br at 2.84 Å [NaBr₆ octahedron, angles 78 to 102°]", "Rh": "6 Br at 2.51 Å [RhBr₆ octahedron]", "Br": "1 Rh at 2.51 Å, 1 Na at 2.84 Å and 3 Rb (1 at 3.54 and 2 at 3.66 Å)"}, "shortest_distances_of_other_pairs_Å": {"Na–Rh": 3.38}, "lowest_mixture_of_other_formulas": [{"formula": "Rb3Rh2Br9", "space_group": "P6_3/mmc", "share_of_atoms": 0.7, "formation_energy_eV_per_atom": -1.204, "structure_is_by_analogy": true}, {"formula": "NaBr", "space_group": "Fm-3m", "share_of_atoms": 0.2, "formation_energy_eV_per_atom": -1.8, "structure_is_from": "the Materials Project"}, {"formula": "RbBr", "space_group": "Pm-3m", "share_of_atoms": 0.1, "formation_energy_eV_per_atom": -1.985, "structure_is_from": "the Materials Project"}], "energy_above_that_mixture_meV_per_atom": 14}, "structure": {"cell": {"a": 7.313, "c": 6.763}, "sites": [["Rb", "2d", "1/3", "2/3", 0.2971], ["Na", "1a", 0, 0, 0], ["Rh", "1b", 0, 0, 0.5], ["Br", "6i", 0.1628, 0.8372, 0.7117]], "relaxed_in": "r²SCAN+rVV10", "before_relaxation": {"source": "a calculated one, made by putting other elements into a structure from the Materials Project or the Crystallography Open Database and relaxing it with the learned potential PET-OMat", "space_group": "P-3m1", "cell": {"a": 7.639, "c": 7.128}, "sites": [["Rb", "2d", "1/3", "2/3", 0.3318], ["Na", "1a", 0, 0, 0], ["Rh", "1b", 0, 0, 0.5], ["Br", "6i", 0.1557, 0.8443, 0.7054]]}}, "notes_on_the_results": {"notes": ["DFT reaches this structure both by itself and after a learned potential has taken the relaxation's first steps. No distortion of lower symmetry was looked for, except any that an order of spins or orbitals brings, so the crystal may be unstable against one.", "Through its 6 Br, Na shares faces with 2 Rh. Through its 6 Br, Rh shares faces with 2 Na. That count leaves out Rb.", "The RbBr in the mixture lies 3 meV per atom below its usual form, which is in space group Fm-3m (COD 9009737).", "No moments survive from a start with parallel spins.", "The band gap is indirect, from M to L. The least direct gap lies at L."], "on_the_method": {"known_error": "On compounds with a large volume per atom in our tests, it missed measured formation enthalpies by 0.06 eV per atom and volumes by 1.7% on average. Its competing phases and elements may have used any of our builds. Put on one zero, their energies agreed within 0.13 meV per atom in nine of ten, but about one magnetic run in fifty ended in another state."}}, "run_times": {"relaxation_and_ground_state": ["r²SCAN+rVV10 single point, 3 runs (10 atoms): from 15 s (150 k-points) to 28 s (36 k-points, spin-polarised) on 4 vCPUs (Intel Xeon), summing to 60 s.", "r²SCAN+rVV10 relaxation, 2 runs (10 atoms): 16 s (18 k-points, 5 steps) and 22 s (36 k-points, 6 steps) on 4 vCPUs (Intel Xeon).", "r²SCAN+rVV10 single point with band energies, 2 runs (10 atoms, 48 k-points): 17 s (bands at 21 k-points) and 23 s (bands at 41 k-points) on 4 vCPUs (Intel Xeon).", "Together these used 9.2 vCPU-minutes."]}}